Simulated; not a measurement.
{"film": "amorphous Na₂Si₂O₅", "guest": "Mo", "method": "Plane-wave PAW DFT in our DFT code, at Γ, in fixed periodic cells with one added atom of the guest. Many starts were proposed by a learned potential, and r²SCAN found every structure here, with a cutoff of 330 eV, coarse grids and a held total spin. Energies are single points at those structures, with a free spin and the program's search for lower electronic states, in r²SCAN, r²SCAN+rVV10 and PBEsol at 570 eV, and in HSE06 and DD-PBE0 at 510 eV. (The cutoffs are smooth, and the program's warnings quote their upper ends, 10% higher.) Another method may prefer another site, spin or path than r²SCAN's. DD-PBE0 is PBE0 with 1/ε∞ of exact exchange, here 0.44. A full shell with a wide gap was tested for a magnetic state only in r²SCAN. There is no spin–orbit coupling, and no thermal or zero-point term. A cell's highest filled and lowest empty Kohn–Sham levels are given where they lie at the guest, shifted for its images, which can put them outside the gap.", "cells": "The film is modelled by 6 periodic cells, with no surface, which were chosen from 8 for a low energy, a wide gap and few dangling bonds. First the learned potential PET-MAD-S 1.6 quenched them from the melt at a median rate of about 70 K/ps, with springs to keep hot anions from pairing. r²SCAN, in an earlier build of our DFT code, then aged each by keeping whichever of over 100 local disturbances lowered it, and r²SCAN+rVV10 relaxed it to zero stress. This record uses 2 of them.", "check_against_measurements": "We found no measured energy of solution or charge level to check these against. Ten ions' bonds in silica, two silicate glasses and As₂Se₃ were a mean of 3.7% from those in X-ray absorption, and mostly too long, which missed our mark of 3%. The measured ions have compensating charges nearby, which these lack, and six are in a glass of another composition.", "known_errors": "Cells scatter by a median 0.14 eV, and in 10 trials another seed's first search moved the stablest energy by a mean of 0.15 eV (each about 6% of a typical one), and at worst by 0.65 eV. In cells four times as large, 9 energies at charge +1 moved by a mean of 0.02 eV (about 1%), 16 at +2 by 0.10 eV (2%), and 10 at higher charges by 0.25 eV (5%), and at worst by 0.53 eV. About a tenth of charged sites have a potential that is centred away from the guest, and can be further off. VASP's r²SCAN, at the same structures, differed from 21 energies of solution by a mean of 0.04 eV (1.5%). A search twice as hard found a site over 0.1 eV lower for 16 of 81 charges, and ended that much higher for 3. Real films have rarer and deeper sites, and other defects, than a few small cells do, and their density may differ.", "film_alone": {"atoms_in_a_cell": {"Na": 24, "O": 60, "Si": 24}, "density_g_per_cm3": 2.49, "r²SCAN_permittivity_at_Γ_as_a_median_of_three_cells": {"static": 5.92, "optical": 2.27}, "gap_at_Γ_eV": {"r²SCAN": 4.28, "r²SCAN+rVV10": 4.16, "PBEsol": 3.69, "HSE06": 5.36, "DD-PBE0": 8.0}}, "definitions": "An energy of solution is that of moving one atom from its own crystal (bcc Mo, relaxed in each semilocal method on a dense mesh), or from the vacuum, to the lowest site found in a cell. Any electrons go to or from the middle of that method's gap. A real contact sets another Fermi level, and each eV higher adds the charge × 1 eV, so a negative energy needn't mean that the metal dissolves. A charge is the whole cell's, and needn't be the guest's oxidation state. Its images are corrected by Kumagai and Oba's scheme. Charges from 0 to +3 were tried. A learned potential relaxed over 100 starts in a cell, in its voids and its bonds, and at each charge r²SCAN relaxed the lowest few and some others. In cell 1 r²SCAN also started from low sites found there for Ru, Ir and Ti. In cell 2 r²SCAN also started from low sites found there for Zn and Co. The guest replaces no atom, so a slow reaction with the film could end lower. A charge has values only if r²SCAN leaves no loose electron, hole or spin in the film in at least half of the cells, though the film's own bonds may take up or give a pair of electrons. A level under 0 or over the gap lies in a band. Two of the film's atoms count as bonded up to 0.33 Å over their covalent radii's sum, unless both are Si, Ge, B or P and they share two or more N, O or C neighbours. A bond is listed as broken or made only if their distance also changes by over 0.5 Å, and a metal's contacts with metals, Si or Ge aren't listed.", "stablest_charge_at_mid-gap": {"r²SCAN": "+2", "r²SCAN+rVV10": "+2", "PBEsol": "+2", "HSE06": "+2", "DD-PBE0": "+2"}, "its_mean_energy_of_solution_eV": {"from_its_crystal": {"r²SCAN": 1.43, "r²SCAN+rVV10": 1.3, "PBEsol": 2.36}, "from_the_free_atom": {"r²SCAN": -4.18, "r²SCAN+rVV10": -4.68, "PBEsol": -4.76, "HSE06": -4.56, "DD-PBE0": -5.26}}, "references'_moments_μB": {"the_free_atom": 6.0}, "mean_charge_levels_over_the_valence_edge_eV": {"r²SCAN": {"+3/+2": 1.54, "+2/0": 3.06}, "r²SCAN+rVV10": {"+3/+2": 1.53, "+2/0": 3.04}, "PBEsol": {"+3/+2": 1.54, "+2/0": 2.5}, "HSE06": {"+3/+2": 2.37, "+2/0": 3.98}, "DD-PBE0": {"+3/+2": 3.84, "+2/0": 5.9}}, "methods_agree_on": {"the_stablest_charge": true, "the_sign_from_its_crystal": true, "the_sign_from_the_free_atom": true}, "by_charge": {"0": {"mean_from_its_crystal_eV": {"r²SCAN": 3.28, "r²SCAN+rVV10": 3.23, "PBEsol": 3.67}, "mean_from_the_free_atom_eV": {"r²SCAN": -2.33, "r²SCAN+rVV10": -2.76, "PBEsol": -3.44, "HSE06": -1.96, "DD-PBE0": -1.47}, "r²SCAN_lowest_sites": {"cell 1": {"from_its_crystal_eV": 2.78, "film's_bonds_changed": {"broken": {"Na–O": 21, "Si–O": 2}, "made": {"Na–O": 20, "Si–O": 1}}, "neighbours_Å": "O 2.06, O 2.17, O 2.18, O 2.19", "guest's_Bader_charge_e": 1.35, "cell's_moment_μB": 4.0, "guest's_Hirshfeld_moment_μB": 3.32, "highest_filled_level": {"over_the_film's_valence_edge_eV": 2.19, "share_on_the_guest": 0.7}, "lowest_empty_level": {"over_the_film's_valence_edge_eV": 4.22, "share_on_the_guest": 0.41}, "atoms_within_3.6_Å_of_the_guest_xyz": "O 1.91 -0.10 0.77; O -0.36 1.08 1.85; O 0.52 -1.34 -1.63; O -1.91 -0.17 -1.06; O -1.96 -1.98 0.88; Si -2.80 -1.28 -0.34; Si 1.08 -2.73 -1.07; Na 2.65 1.60 -0.69; Si 3.09 -1.05 0.15; Si 0.55 2.17 2.59; Na -2.09 2.18 -1.62; O 2.35 -2.59 -0.04; Na 1.97 -0.15 -2.96; O -0.13 -3.55 -0.36; Na -2.17 2.52 1.37"}, "cell 2": {"from_its_crystal_eV": 3.79, "film's_bonds_changed": {"broken": {"Na–O": 5, "Si–O": 3}, "made": {"Na–O": 5, "Si–O": 1}}, "neighbours_Å": "O 1.72, O 2.18, O 2.22, Si 2.46, Si 2.52, O 2.58, Na 2.92", "guest's_Bader_charge_e": 1.36, "cell's_moment_μB": 0, "highest_filled_level": {"over_the_film's_valence_edge_eV": 2.47, "share_on_the_guest": 0.67}, "lowest_empty_level": {"over_the_film's_valence_edge_eV": 4.21, "share_on_the_guest": 0.58}, "atoms_within_3.6_Å_of_the_guest_xyz": "O 0.97 -0.75 1.20; O -1.13 1.63 -0.90; O -2.02 -0.82 -0.43; Si 1.37 1.98 -0.51; Si 1.30 -1.14 -1.82; O -1.21 0.88 2.10; Na -0.69 -2.83 -0.28; Na -3.01 1.07 0.52; Si -1.08 3.15 -0.35; O 0.48 3.31 0.23; O 0.43 -0.66 -3.26; Na 2.76 0.27 2.09; Si -2.76 -1.03 -1.84; O 1.54 2.39 -2.05; O 2.85 2.09 0.30"}}}, "+1": {"mean_from_its_crystal_eV": {"r²SCAN": 2.8, "r²SCAN+rVV10": 2.72, "PBEsol": 3.37}, "mean_from_the_free_atom_eV": {"r²SCAN": -2.82, "r²SCAN+rVV10": -3.27, "PBEsol": -3.75, "HSE06": -2.78, "DD-PBE0": -2.83}, "r²SCAN_lowest_sites": {"cell 1": {"from_its_crystal_eV": 2.69, "charge_correction_in_that_eV": 0.24, "film's_bonds_changed": {"broken": {"Na–O": 8, "Si–O": 1}, "made": {"Na–O": 7}}, "neighbours_Å": "O 2.08, O 2.10, O 2.12, O 2.25, Si 2.58, Na 3.14", "guest's_Bader_charge_e": 1.4, "cell's_moment_μB": 3.0, "guest's_Hirshfeld_moment_μB": 2.49, "highest_filled_level": {"over_the_film's_valence_edge_eV": 1.73, "share_on_the_guest": 0.69}, "atoms_within_3.6_Å_of_the_guest_xyz": "O -2.05 -0.22 -0.24; O 0.32 1.94 0.74; O 2.08 0.27 0.32; O 0.12 -2.23 0.25; Si 0.07 1.80 -1.85; Si 1.87 1.88 0.12; O -1.54 0.06 2.42; Si -2.64 0.01 1.26; Na 1.07 0.40 2.92; O 1.67 2.26 -1.52; Na -1.97 -2.54 -0.78; Na -1.64 3.07 0.33"}, "cell 2": {"from_its_crystal_eV": 2.91, "charge_correction_in_that_eV": 0.23, "film's_bonds_changed": {"broken": {"Na–O": 9, "Si–O": 2}, "made": {"Na–O": 7, "Si–O": 1}}, "neighbours_Å": "O 1.99, O 2.05, O 2.16, O 2.29, Si 2.50", "guest's_Bader_charge_e": 1.46, "cell's_moment_μB": 3.0, "guest's_Hirshfeld_moment_μB": 2.43, "highest_filled_level": {"over_the_film's_valence_edge_eV": 1.56, "share_on_the_guest": 0.67}, "lowest_empty_level": {"over_the_film's_valence_edge_eV": 3.54, "share_on_the_guest": 0.59}, "atoms_within_3.6_Å_of_the_guest_xyz": "O 1.14 -1.43 -0.79; O -1.13 1.45 -0.89; O -0.92 0.72 1.82; O -1.89 -1.14 -0.62; Si 1.56 1.86 -0.61; Na -3.00 0.73 0.28; Si -0.95 3.00 -0.43; Na -0.48 -3.09 -0.62; O 0.64 3.17 0.05; Si -0.89 -0.15 3.16; Si 1.78 -1.77 -2.22; O 1.62 2.04 -2.20; Si -2.51 -1.33 -2.08"}}}, "+2": {"mean_from_its_crystal_eV": {"r²SCAN": 1.43, "r²SCAN+rVV10": 1.3, "PBEsol": 2.36}, "mean_from_the_free_atom_eV": {"r²SCAN": -4.18, "r²SCAN+rVV10": -4.68, "PBEsol": -4.76, "HSE06": -4.56, "DD-PBE0": -5.26}, "r²SCAN_lowest_sites": {"cell 1": {"from_its_crystal_eV": 1.35, "charge_correction_in_that_eV": 0.91, "film's_bonds_changed": {"broken": {"Na–O": 20, "Si–O": 1}, "made": {"Na–O": 20, "Si–O": 1}}, "neighbours_Å": "O 2.06, O 2.12, O 2.15, O 2.21, Na 3.20", "guest's_Bader_charge_e": 1.39, "cell's_moment_μB": 4.0, "guest's_Hirshfeld_moment_μB": 3.34, "highest_filled_level": {"over_the_film's_valence_edge_eV": 1.74, "share_on_the_guest": 0.71}, "atoms_within_3.6_Å_of_the_guest_xyz": "O -0.32 1.99 -0.43; O -2.11 -0.09 -0.21; O 2.09 0.54 0.03; O -0.06 -2.18 0.34; Si -2.76 0.36 1.20; O -1.80 0.51 2.47; Si 0.11 2.49 -1.88; Na 1.51 -2.55 -1.21; Na 0.54 0.64 3.09; Na -2.17 -2.33 -0.70; Si 2.56 1.92 -0.62; O 1.75 2.17 -2.09; O -0.65 1.58 -3.07; Si 0.04 -3.22 1.54"}, "cell 2": {"from_its_crystal_eV": 1.52, "charge_correction_in_that_eV": 0.78, "film's_bonds_changed": {"broken": {"Na–O": 32, "Si–O": 1}, "made": {"Na–O": 31, "Si–O": 1}}, "neighbours_Å": "O 2.11, O 2.13, O 2.15, O 2.18, O 2.57, Na 3.25", "guest's_Bader_charge_e": 1.42, "cell's_moment_μB": 4.0, "guest's_Hirshfeld_moment_μB": 3.27, "highest_filled_level": {"over_the_film's_valence_edge_eV": 1.72, "share_on_the_guest": 0.72}, "atoms_within_3.6_Å_of_the_guest_xyz": "O -1.80 0.78 -0.78; O 1.61 -0.85 1.11; O 0.74 1.91 0.65; O -0.29 -1.82 -1.16; O 0.77 0.18 -2.45; Si 0.22 -1.30 -2.60; Na -2.33 0.71 2.16; Si 1.40 -1.51 2.53; Na -0.67 1.87 -2.60; Si 1.71 2.88 -0.18; Na 2.34 -2.37 -0.66; Na 3.35 0.51 0.61"}}}, "+3": {"mean_from_its_crystal_eV": {"r²SCAN": 2.04, "r²SCAN+rVV10": 1.85, "PBEsol": 2.66}, "mean_from_the_free_atom_eV": {"r²SCAN": -3.58, "r²SCAN+rVV10": -4.13, "PBEsol": -4.45, "HSE06": -4.25, "DD-PBE0": -5.1}, "r²SCAN_lowest_sites": {"cell 1": {"from_its_crystal_eV": 2.21, "charge_correction_in_that_eV": 2.25, "film's_bonds_changed": {"broken": {"Na–O": 21, "Si–O": 1}, "made": {"Na–O": 19, "Si–O": 1}}, "neighbours_Å": "O 2.00, O 2.01, O 2.02, O 2.06, Na 3.32", "guest's_Bader_charge_e": 1.86, "cell's_moment_μB": 3.0, "guest's_Hirshfeld_moment_μB": 2.53, "highest_filled_level": {"over_the_film's_valence_edge_eV": -0.25, "share_on_the_guest": 0.69}, "lowest_empty_level": {"over_the_film's_valence_edge_eV": 0.96, "share_on_the_guest": 0.67}, "atoms_within_3.6_Å_of_the_guest_xyz": "O -0.35 1.90 -0.50; O -1.99 -0.09 -0.20; O 1.94 0.57 -0.01; O 0.02 -2.03 0.33; Si -2.76 0.36 1.19; O -1.78 0.50 2.44; Si 0.08 2.48 -1.95; Si 2.53 1.93 -0.68; Na 1.48 -2.65 -1.30; Na 0.52 0.61 3.22; Na -2.20 -2.36 -0.79; Si 0.07 -3.14 1.51; O 1.72 2.16 -2.13; O -0.67 1.60 -3.14"}, "cell 2": {"from_its_crystal_eV": 1.87, "charge_correction_in_that_eV": 2.08, "film's_bonds_changed": {"broken": {"Na–O": 33, "Si–O": 1}, "made": {"Na–O": 30, "Si–O": 1}}, "neighbours_Å": "O 2.03, O 2.08, O 2.08, O 2.09, O 2.18", "guest's_Bader_charge_e": 1.92, "cell's_moment_μB": 3.0, "guest's_Hirshfeld_moment_μB": 2.45, "highest_filled_level": {"over_the_film's_valence_edge_eV": 0.34, "share_on_the_guest": 0.67}, "lowest_empty_level": {"over_the_film's_valence_edge_eV": 2.03, "share_on_the_guest": 0.61}, "atoms_within_3.6_Å_of_the_guest_xyz": "O 1.31 -0.71 1.37; O 0.48 0.16 -2.02; O 0.56 1.87 0.73; O -1.90 0.66 -0.56; O -0.39 -1.93 -0.94; Si 0.05 -1.38 -2.38; Na -0.84 1.99 -2.42; Si 1.59 2.86 0.00; Si 1.25 -1.50 2.76; Na 3.27 0.46 0.82; Na -2.57 0.72 2.40"}}}}, "doubts": ["The cells are too small for a higher charge, which may be stabler.", "Some of these results are doubtful; see the notes after them."], "notes_on_the_results": {"doubts": ["At charge 0, the cells' sites rank quite differently in PBEsol and DD-PBE0 than in r²SCAN, so the mean there is probably too high, and its levels unsure."]}, "run_times": ["the guest's starting places, by geometry alone, 2 runs: 9 to 10 s each on 4 vCPUs (AMD EPYC).", "relaxations with a learned potential, and not DFT, 16 runs (109 atoms): 8 to 63 s each on one shared H100.", "relaxations at each charge, in r²SCAN at the searches' cutoff, in our DFT code (109 atoms): 216 s on one H100.", "relaxations at each charge, in r²SCAN at the searches' cutoff, in our DFT code, 11 runs (109 atoms): 552 to 2,872 s each on 4 vCPUs (AMD EPYC, AMD EPYC 9755, Intel Xeon).", "relaxations of the film with the guest taken out, in r²SCAN at the searches' cutoff, in our DFT code, 7 runs (108 atoms): 172 to 727 s each on 4 vCPUs (AMD EPYC, AMD EPYC 9755, AMD EPYC 9845, Intel Xeon).", "single points in r²SCAN, with the search for lower states, in our DFT code, 7 runs (108 atoms): 107 to 212 s each on 8 vCPUs (AMD EPYC 9755).", "single points in r²SCAN, then r²SCAN+rVV10, then PBEsol, with the search for lower states, in our DFT code, 10 runs (108 to 109 atoms): 43 to 583 s each on 8 vCPUs (AMD EPYC, AMD EPYC 9755, Intel Xeon).", "single points in HSE06, then DD-PBE0, with the search for lower states, in our DFT code, 2 runs (108 atoms): 13 to 14 s each on one H200.", "single points in HSE06, then DD-PBE0, with the search for lower states, in our DFT code, 8 runs (109 atoms): 29 to 44 s each on one H100.", "relaxations at each charge, in r²SCAN at the searches' cutoff, in our DFT code (109 atoms): 2,004 s on 16 vCPUs (Intel Xeon 6975P-C).", "the free atom in r²SCAN, in our DFT code (1 atoms): 24 s on 8 vCPUs (AMD EPYC).", "the free atom in r²SCAN+rVV10, in our DFT code (1 atoms): 32 s on 8 vCPUs (AMD EPYC).", "the free atom in PBEsol, in our DFT code (1 atoms): 15 s on 8 vCPUs (AMD EPYC).", "the free atom in HSE06, in our DFT code (1 atoms): 23 s on 8 vCPUs (AMD EPYC).", "the free atom in DD-PBE0, in our DFT code (1 atoms): 52 s on 8 vCPUs (Intel Xeon).", "the guest's own crystal, relaxed in r²SCAN, in our DFT code (1 atoms): 11 s on 8 vCPUs (AMD EPYC).", "the guest's own crystal, relaxed in r²SCAN+rVV10, in our DFT code (1 atoms): 14 s on 8 vCPUs (AMD EPYC).", "the guest's own crystal, relaxed in PBEsol, in our DFT code (1 atoms): 8 s on 8 vCPUs (AMD EPYC)."]}